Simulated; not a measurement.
{"molecule": "MoBr3", "what": "The cross section and rate for the ionisation of molybdenum tribromide by electrons, with its polarisability, in the gas", "formula": "Br3Mo", "about": "Each species is calculated as one molecule in vacuum, in its lowest form found. Molecules are chosen to fill series, and some have never been made.", "series": ["The ions of MBr3, in the gas", "The ions of MoBr2X, in the gas", "The ions of MoX3, in the gas", "The ions of MoCp₃₋ₙBrₙ, in the gas", "The ions of MoClₙBr3, in the gas", "The ions of MoCl₃₋ₙBrₙ, in the gas", "The ions of MoBrₙ, in the gas"], "method": {"structure": "The lowest form found of the neutral, a quartet, from starts that the learned potential OrbMol-v2 proposed. It was relaxed in ωB97X-D3(BJ), in PySCF.", "cross_section": "The binary-encounter-Bethe (BEB) model of Kim and Rudd (Phys. Rev. A 50, 3954), a formula with no fitted constant, on the binding and kinetic energies of Hartree–Fock orbitals from PySCF 2.15.1. Those are in def2-TZVP. The level with the largest share (74%) of the orbital that ωB97X-D3(BJ)'s ion lacks is moved to ωB97M-V's vertical ionisation energy, as is any that lies above that, and the others keep Hartree–Fock's energies, which are often too deep. The rates depend strongly on those levels, so they're rougher than the peak. It's the total over all the ions that a collision gives, but leaves out excitation followed by autoionisation. Orbitals of like energies are listed together. Atoms beyond Ne have that basis uncontracted, and SBKJC core potentials, after Huo and Kim (Chem. Phys. Lett. 319, 576). Ionisation from those cores is left out.", "on_G₀W₀'s_levels": "The same sum, on ωB97X-D3(BJ)'s orbitals in that basis, with their binding energies from PySCF's G₀W₀ (density-fitted, by analytic continuation), and with no level moved. Each estimates a band of the photoelectron spectrum, without spin–orbit coupling, though beyond about 20 eV a real band often breaks up into satellites. Levels that DFT puts deeper than 40 eV only keep DFT's energies, and are marked so. A level's make-up is Löwdin's, in the free atoms' orbitals. Each spin has levels of its own, which only roughly stand for the ion's multiplets.", "dipole_and_polarisability": "ωB97M-V without its VV10 term, in PySCF, with all electrons in x2c-TZVPPall and diffuse functions. The polarisability is the electronic part alone, from the dipole in small static fields."}, "checks_against_measurements": ["On 1 measured peak cross section of a transition metal's compound, BEB on Hartree–Fock's levels is off by 0.30 Å² (2.0%), but that is too few to judge. BEB on G₀W₀'s levels is off by 9.7%.", "The rates, and the cross sections away from the peak, aren't checked.", "On 23 measured first photoelectron bands of transition metals' compounds (mostly closed shells), G₀W₀ is off by a mean of 0.25 eV (2.6%) and at most 0.7 eV, which passes the limit of 5% that was set beforehand. Their deeper levels aren't checked.", "On 16 measured polarisabilities (of hydrides, halides, three metallocenes and OsO4), ωB97M-V is off by a mean of 0.31 Å³ (3.6%), which passes the limit of 6% that was set beforehand, as do its trends. It had no case like this one, so this counts as unchecked."], "vertical_ionisation_energy_eV": {"ωB97M-V": 9.0, "PBE0-D3(BJ)": 8.78, "r²SCAN-D4": 8.51, "B2GP-PLYP-D3(BJ)": 8.56, "CCSD(T)": 8.72}, "Hartree–Fock_orbitals_[binding_eV,kinetic_eV,electrons]": [[10.8, 32.9, 2, "moved to the ionisation energy"], [11.3, 18.4, 1], [11.6, 18.5, 1], [11.9, 37.5, 1], [12.1, 17.7, 5], [12.4, 17.6, 3], [13.5, 23.0, 2], [13.9, 25.9, 2], [14.0, 19.7, 1], [14.6, 32.2, 1], [14.8, 42.5, 2], [28.2, 14.3, 6], [48.5, 51.6, 1], [50.9, 50.3, 2], [55.3, 50.1, 2], [56.7, 49.7, 1], [82.3, 33.2, 1], [86.6, 32.6, 1]], "BEB_cross_section_Å²": {"10 eV": 0.168, "12 eV": 0.583, "15 eV": 3.0, "20 eV": 7.21, "30 eV": 12.0, "50 eV": 15.4, "70 eV": 15.7, "100 eV": 14.9, "200 eV": 11.4, "500 eV": 6.5, "1000 eV": 3.89}, "its_peak": {"eV": 65, "Å²": 15.8}, "BEB_rate_coefficient_for_Maxwellian_electrons_m³_per_s": {"kT = 2 eV": {"value": 4.8e-16, "with_the_methods'_highest_and_lowest_ionisation_energies": [4.8e-16, 5.6e-16]}, "kT = 3 eV": {"value": 3.9e-15, "with_the_methods'_highest_and_lowest_ionisation_energies": [3.9e-15, 4.3e-15]}, "kT = 5 eV": {"value": 2.5e-14, "with_the_methods'_highest_and_lowest_ionisation_energies": [2.5e-14, 2.6e-14]}, "kT = 10 eV": {"value": 1.2e-13, "with_the_methods'_highest_and_lowest_ionisation_energies": [1.2e-13, 1.3e-13]}}, "on_G₀W₀'s_levels": {"G₀W₀_levels_[binding_eV,kinetic_eV,electrons,make-up]": [[9.0, 43.3, 2, "50% Mo 4d, 49% Br 4p"], [9.7, 43.6, 1, "73% Mo 4d"], [10.9, 18.8, 2, "100% Br 4p"], [11.3, 18.4, 3, "92% Br 4p"], [11.6, 18.1, 5, "98% Br 4p"], [12.3, 30.3, 2, "51% Br 4p, 48% Mo 4d"], [12.6, 24.6, 2, "72% Br 4p, 25% Mo 4d"], [12.9, 26.8, 2, "64% Br 4p, 33% Mo 4d"], [13.0, 20.3, 1, "83% Br 4p"], [13.2, 24.4, 1, "73% Br 4p"], [24.2, 14.5, 6, "92% Br 4s"], [44.7, 51.1, 1, "100% Mo 4p", "DFT's"], [46.4, 50.1, 2, "98% Mo 4p", "DFT's"], [48.2, 50.1, 3, "99% Mo 4p", "DFT's"], [73.2, 33.3, 1, "98% Mo 4s", "DFT's"], [75.2, 33.1, 1, "98% Mo 4s", "DFT's"]], "BEB_cross_section_Å²": {"10 eV": 0.156, "12 eV": 0.989, "15 eV": 4.23, "20 eV": 8.88, "30 eV": 14.2, "50 eV": 17.7, "70 eV": 17.9, "100 eV": 16.8, "200 eV": 12.7, "500 eV": 7.21, "1000 eV": 4.3}, "its_peak": {"eV": 62, "Å²": 18.0}, "BEB_rate_coefficient_for_Maxwellian_electrons_m³_per_s": {"kT = 2 eV": 6.5e-16, "kT = 3 eV": 5.2e-15, "kT = 5 eV": 3.1e-14, "kT = 10 eV": 1.5e-13}, "agreement": "Its first level, at 9.01 eV, is within 1% of ωB97M-V's vertical ionisation energy without its spin–orbit shift. Its peak is 14% above that on Hartree–Fock's levels, and its rate at kT = 3 eV is 32% above theirs."}, "in_ωB97M-V": {"dipole_moment_D": 0.0, "mean_polarisability_Å³": 16.1}, "atoms_in_ωB97X-D3(BJ)_Å": "Mo 0.000 0.000 0.000; Br 1.140 -1.390 -1.549; Br 0.036 2.357 -0.272; Br -1.175 -0.967 1.822", "run_times": ["ωB97X-D3(BJ) relaxations of a neutral species, with its vibrations, and its single points in four functionals and with spin–orbit coupling, and its ions at that structure, its Hartree–Fock orbitals and its dipole in small fields, in PySCF (4 atoms): 676 s on 8 vCPUs (Intel Xeon).", "ωB97X-D3(BJ) single points of a neutral and its cation, with the neutral's Hartree–Fock orbitals and G0W0 levels, in PySCF (4 atoms): 218 s on 4 vCPUs (Intel Xeon)."]}